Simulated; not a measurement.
{"formula": "Pd5P2", "space_group": "C2/c", "property": "plasma frequency and Fermi velocity", "method": {"name": "r²SCAN", "program": "The DFT code and BoltzTraP2 26.3.1", "known_error": "In our tests on 28 metals, its plasma frequencies missed the measured ones by 13% in the median and were mostly too high, most of all in the magnets Fe and FeSn, at 1.7 and 2.6 times the measured."}, "notes": ["BoltzTraP2 interpolated the bands from 1998 irreducible k-points. The sums over the Fermi surface are at 300 K, without spin–orbit coupling. The plasma frequency is Drude's, unscreened. All electrons are taken to have one mean free path λ, which isn't calculated. Correlations that make electrons heavier are left out."], "caution": "The crystal's structure or ground state is in some doubt; see the notes after the results.", "values": {"plasma_frequency_eV": 2.75, "rms_fermi_velocity_1e5_m_per_s": 3.9, "resistivity_times_mean_free_path_1e-16_ohm_m2": 27.0, "lowest_plasma_frequency_eV": 2.46, "highest_plasma_frequency_eV": 2.89, "resistivity_times_mean_free_path_along_best_axis_1e-16_ohm_m2": 24.6, "resistivity_times_mean_free_path_along_worst_axis_1e-16_ohm_m2": 31.6}, "structure": {"cell": {"a": 13.217, "b": 5.67, "c": 5.654, "beta": 100.26}, "sites": [["Pd", "4e", 0, 0.0499, 0.25], ["Pd", "8f", 0.0927, 0.4052, 0.9358], ["Pd", "8f", 0.2155, 0.0976, 0.3007], ["P", "8f", 0.1177, 0.2158, 0.5867]], "relaxed_in": "r²SCAN", "starting_structure": "a calculated one from the Alexandria database"}, "ground_state": {"method": "r²SCAN", "program": "dft", "energy_above_hull_meV_per_atom": 16, "magnetic_order": "none"}, "notes_on_the_results": {"notes": ["The plasma frequency is 2.89 eV along b, 2.88 at 5° from c and 2.46 at 5° from the normal to the bc plane, with a root mean square of 2.75. On their own k-mesh, these sums have 0.28 states per eV and atom at the Fermi level.", "The resistivity times λ is 24.6 × 10⁻¹⁶ Ω m² at 2° from c, 25.7 along b and 31.6 at 2° from the normal to the bc plane, with a harmonic mean of 27.0.", "The remaining notes are on the crystal's structure and ground state.", "Learned potentials relaxed some other structures of this formula and put them higher, and DFT didn't calculate them, so one may still be lower."]}, "run_times": {"this_property": ["r²SCAN single point with band energies, 9 runs (14 atoms, 243 k-points): from 18 s (bands at 112 k-points) to 37 s (bands at 814 k-points) on 16 vCPUs, summing to 4.4 min.", "BoltzTraP2, band interpolation and Boltzmann transport, 4 runs (14 atoms): from 2 s (6 bands, 112 irreducible k-points) to 25 s (6 bands, 1,998 irreducible k-points) on 4 vCPUs (AMD EPYC), summing to 34 s.", "Together these used 72 vCPU-minutes."]}}